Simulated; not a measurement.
{"formula": "Sc2ZnGa3", "space_group": "P3m1", "property": "electric field gradients and quadrupole couplings", "method": {"name": "r²SCAN", "program": "dft", "known_error": "In our tests on 74 crystals, 83 quadrupole couplings of various elements lay typically 10% from the measured ones, and within 25% four times in five, though small ones can be far off."}, "notes": ["The gradients are for atoms at rest. Vzz is the tensor's principal value of largest size. A coupling is the size of eQVzz/h, for the isotope's tabulated quadrupole moment Q (Stone, IAEA, INDC(NDS)-0833, 2021). A site's number counts its element's sites in the structure's order."], "caution": "Some of these results are doubtful; see the notes after them.", "structure": {"cell": {"a": 4.287, "c": 6.563}, "sites": [["Sc", "1a", 0, 0, 0], ["Sc", "1a", 0, 0, 0.4913], ["Zn", "1b", "1/3", "2/3", 0.2126], ["Ga", "1b", "1/3", "2/3", 0.7825], ["Ga", "1c", "2/3", "1/3", 0.2702], ["Ga", "1c", "2/3", "1/3", 0.7104]], "relaxed_in": "r²SCAN", "starting_structure": "a guess, made by putting other elements into another crystal's structure, and relaxing or resizing it with learned potentials"}, "values": {"sites": {"Sc1": {"Vzz_1e21_V_per_m2": -1.92, "asymmetry": 0.0, "isotope": "45Sc", "quadrupole_coupling_size_MHz": 10.2, "highest_NQR_line_MHz": 2.19}, "Sc2": {"Vzz_1e21_V_per_m2": -2.45, "asymmetry": 0.0, "isotope": "45Sc", "quadrupole_coupling_size_MHz": 13.0, "highest_NQR_line_MHz": 2.79}, "Zn": {"Vzz_1e21_V_per_m2": 3.94, "asymmetry": 0.0, "isotope": "67Zn", "quadrupole_coupling_size_MHz": 11.6, "highest_NQR_line_MHz": 3.49}, "Ga1": {"Vzz_1e21_V_per_m2": 1.1, "asymmetry": 0.0, "Vzz_axis": "along c", "isotope": "69Ga", "quadrupole_coupling_size_MHz": 4.56, "highest_NQR_line_MHz": 2.28}, "Ga2": {"Vzz_1e21_V_per_m2": 7.43, "asymmetry": 0.0, "Vzz_axis": "along c", "isotope": "69Ga", "quadrupole_coupling_size_MHz": 30.7, "highest_NQR_line_MHz": 15.4}, "Ga3": {"Vzz_1e21_V_per_m2": 3.22, "asymmetry": 0.0, "Vzz_axis": "along c", "isotope": "69Ga", "quadrupole_coupling_size_MHz": 13.3, "highest_NQR_line_MHz": 6.66}}}, "ground_state": {"method": "r²SCAN", "program": "dft", "energy_above_hull_meV_per_atom": 1, "magnetic_order": "none"}, "notes_on_the_results": {"notes": ["By Löwdin's projections, Ga1's p orbital along the axis of Vzz holds 0.96 electrons, and the two across it 0.81 each on average; Ga2's p orbital along the axis of Vzz holds 0.80 electrons, and the two across it 1.10 each on average; Ga3's p orbital along the axis of Vzz holds 0.78 electrons, and the two across it 0.81 each on average. These counts move charge from anions to cations, so they compare only between sites with like neighbours, and to about 0.03 electron. In our tests such counts followed large changes of a gradient, but not always those of about 10%.", "At Sc1, Sc2 and Zn, a coarser mesh of k-points may change the gradient by up to a quarter, or by 0.04 × 10²¹ V/m² where it is small.", "The remaining notes are on the crystal's structure and ground state.", "Learned potentials relaxed some other structures of this formula and put them higher, and DFT didn't calculate them, so one may still be lower."]}, "run_times": {"this_property": ["r²SCAN single point with electric field gradients (6 atoms, 4,500 k-points): 22 s on 16 vCPUs (AMD EPYC).", "r²SCAN single point with electric field gradients (6 atoms, 2,250 k-points): 53 s on 4 vCPUs (AMD EPYC).", "r²SCAN single point (6 atoms, 972 k-points): 29 s on 4 vCPUs (AMD EPYC).", "Together these used 11 vCPU-minutes."]}}